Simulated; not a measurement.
{"formula": "Sr2Ir3ZnSi4", "space_group": "P-4m2", "property": "electric field gradients and quadrupole couplings", "method": {"name": "r²SCAN", "program": "dft", "known_error": "These runs use's own PAW data, which differ from the ground state's."}, "notes": ["The gradients are for atoms at rest. Vzz is the tensor's principal value of largest size. A coupling is the size of eQVzz/h, for the isotope's tabulated quadrupole moment Q (Stone, IAEA, INDC(NDS)-0833, 2021). A site's number counts its element's sites in the structure's order.", "Spin–orbit coupling is left out, which can move the gradients at and beside Ir. In our tests it moved some heavy elements' by next to nothing, and Bi's in Bi₂Se₃ by over half."], "caution": "Some of these results are doubtful; see the notes after them.", "values": {"sites": {"Sr": {"Vzz_1e21_V_per_m2": 3.38, "asymmetry": 0.61, "isotope": "87Sr", "quadrupole_coupling_size_MHz": 24.9, "highest_NQR_line_MHz": 4.03}, "Ir1": {"Vzz_1e21_V_per_m2": -5.71, "asymmetry": 0.0, "Vzz_axis": "along c", "isotope": "191Ir", "quadrupole_coupling_size_MHz": 113, "highest_NQR_line_MHz": 56.3}, "Ir2": {"Vzz_1e21_V_per_m2": -9.57, "asymmetry": 0.49, "Vzz_axis": "along c (towards a neighbouring Si)", "isotope": "191Ir", "quadrupole_coupling_size_MHz": 189, "highest_NQR_line_MHz": 98.0}, "Zn": {"Vzz_1e21_V_per_m2": 1.14, "asymmetry": 0.0, "isotope": "67Zn", "quadrupole_coupling_size_MHz": 3.35, "highest_NQR_line_MHz": 1.0}, "Si1": {"Vzz_1e21_V_per_m2": -2.37, "asymmetry": 0.0}, "Si2": {"Vzz_1e21_V_per_m2": -2.36, "asymmetry": 0.0}, "Si3": {"Vzz_1e21_V_per_m2": 1.11, "asymmetry": 0.09}}}, "structure": {"cell": {"a": 4.194, "c": 10.166}, "sites": [["Sr", "2g", 0, 0.5, 0.2529], ["Ir", "1a", 0, 0, 0], ["Ir", "2g", 0, 0.5, 0.6217], ["Zn", "1b", 0.5, 0.5, 0], ["Si", "1c", 0.5, 0.5, 0.5], ["Si", "1d", 0, 0, 0.5], ["Si", "2g", 0, 0.5, 0.8668]], "relaxed_in": "r²SCAN", "starting_structure": "a calculated one from the Alexandria database"}, "ground_state": {"method": "r²SCAN", "program": "dft", "energy_above_hull_meV_per_atom": 122, "magnetic_order": "none"}, "notes_on_the_results": {"notes": ["At Ir1, a coarser mesh of k-points changes the gradient by 5%.", "By Löwdin's projections in the DFT code, Ir1's d orbitals hold 8.18 electrons, and dxy + dx²−y² − (dxz + dyz)/2 − dz² is −0.08, with z along the axis of Vzz; Ir2's d orbitals hold 8.15 electrons, and dxy + dx²−y² − (dxz + dyz)/2 − dz² is 0.00, with z along the axis of Vzz. These counts move charge from anions to cations, so they compare only between sites with like neighbours, and to about 0.03 electron. A positive imbalance makes Vzz more positive, but uneven p orbitals, which aren't counted, often outweigh it.", "The gradient at Ir1 and Ir2 is less sure than the known error says.", "At Sr, Zn, Si1, Si2 and Si3, a coarser mesh of k-points may change the gradient by up to a quarter, or by 0.04 × 10²¹ V/m² where it is small."]}, "run_times": {"this_property": ["r²SCAN single point with electric field gradients (10 atoms, 2,250 k-points): 2.5 min on 4 vCPUs (Intel Xeon).", "r²SCAN single point with electric field gradients on a coarser k-mesh as a check (10 atoms, 1,024 k-points): 69 s on 4 vCPUs (Intel Xeon).", "r²SCAN single point (10 atoms, 486 k-points): 31 s on 4 vCPUs (Intel Xeon).", "Together these used 17 vCPU-minutes."]}}